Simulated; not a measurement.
{"formula": "Cu2HgSnTe2Se2", "space_group": "C2", "property": "orbital make-up of the electronic states", "method": {"name": "r²SCAN+rVV10, with Löwdin's projections of the states", "program": "our DFT code", "known_error": "In our tests on 61 crystals, our DFT code and VASP agreed within 0.05 eV on a centre and 1 point on a share nine times in ten, but another choice of orbitals often changes a share by 10 to 60% of itself, and typically moves a centre by 0.1 eV, or by 0.3 for an early metal's d and 0.7 for a metal's p."}, "notes": ["Our DFT code projects the states on free atoms' orbitals, made orthogonal by Löwdin's method, and our own script averages over energy, so counts and shares are approximate.", "A shell's centre is the mean energy of the middle 80% of its filled states, over all its element's atoms, and its marks are the means around their 10% and 90% points. Its count includes its share of the bonds, so a formally empty shell has one too.", "Energies are from the Fermi level, and states are counted down to −12 eV, or −17 for Hg 5d, Sn 5s, Sn 5p, Te 5s, Te 5p and Se 4p. A shell may have gaps between its marks, so its centre is a mean and needn't be a level. Weight in a distant band can pull a mark far out, and the centre too.", "Densities of states are of both spins, and are converged to about 5%, except beside narrow peaks and in dips. Those at the Fermi level are averaged over about 0.1 eV, so beside a steep edge they take in its tail.", "The rest of the states lies in shells that aren't named, such as most elements' outer s, or in no orbital, as between the atoms. Most metals' empty p shells aren't projected on, so their neighbours' counts and shares take in part of that weight.", "These states are calculated without spin–orbit coupling, which would split Hg 5d, Se 4p, Sn 5p and Te 5p.", "The remaining notes are on the crystal's structure and ground state.", "r²SCAN+rVV10 puts Cu's and Ag's filled d levels too high, so such a compound's gap is typically 0.6 to 1.1 eV too narrow, and can close."], "values": {"filled_shells": {"Cu 3d": {"electrons_per_atom": 9.8, "centre_eV": -2.27, "lower_mark_eV": -3.7, "upper_mark_eV": -1.1}, "Hg 5d": {"electrons_per_atom": 10.0, "centre_eV": -7.38, "lower_mark_eV": -7.7, "upper_mark_eV": -6.4}, "Sn 5s": {"electrons_per_atom": 1.4, "centre_eV": -8.35, "lower_mark_eV": -13.4, "upper_mark_eV": -4.3}, "Sn 5p": {"electrons_per_atom": 2.1, "centre_eV": null, "lower_mark_eV": null, "upper_mark_eV": -1.6}, "Te 5s": {"electrons_per_atom": 1.8, "centre_eV": -11.84, "lower_mark_eV": -12.3, "upper_mark_eV": -7.2}, "Te 5p": {"electrons_per_atom": 4.6, "centre_eV": -3.25, "lower_mark_eV": -6.1, "upper_mark_eV": -0.8}, "Se 4p": {"electrons_per_atom": 4.7, "centre_eV": -3.72, "lower_mark_eV": -6.4, "upper_mark_eV": -1.1}}, "states_at_the_fermi_level_per_eV_per_atom": 0.011, "mean_states_per_eV_per_atom_in_ranges_from_the_fermi_level": {"−1.5 to 0 eV": 0.6, "−0.3 to 0 eV": 0.12, "0 to 0.3 eV": 0.01, "0 to 1.5 eV": 0.18}, "shares_at_the_fermi_level_percent": {"Cu 3d": 33, "Te 5p": 30, "Se 4p": 29, "Hg 5d": 1, "Sn 5p": 1, "Sn 5s": 1, "Te 5s": 1, "the rest": 4}, "states_at_the_fermi_level_per_eV_per_atom_of_its_element": {"Cu 3d": 0.015, "Hg 5d": 0.001, "Sn 5s": 0.001, "Sn 5p": 0.001, "Te 5s": 0.0, "Te 5p": 0.014, "Se 4p": 0.013}}, "structure": {"cell": {"a": 13.254, "b": 6.028, "c": 6.018, "beta": 116.4}, "sites": [["Cu", "4c", 0.2499, 0, 0.2766], ["Hg", "2a", 0, 0.4976, 0], ["Sn", "2b", 0, 0.0284, 0.5], ["Te", "4c", 0.1451, 0.7609, 0.8873], ["Se", "4c", 0.14, 0.2514, 0.3918]], "relaxed_in": "r²SCAN+rVV10", "starting_structure": "a calculated one from the Open Quantum Materials Database"}, "ground_state": {"method": "r²SCAN+rVV10", "program": "our DFT code", "energy_above_hull_meV_per_atom": 23, "magnetic_order": "none"}, "notes_on_the_results": {"notes": ["Part of Sn 5p lies far down, among the s bands, which pull its lower mark down to −12.9 eV, and can pull its centre too, which comes out at −5.13 eV, so neither is given as a value.", "Within 1.5 eV of the Fermi level the density of states, per eV and atom and averaged over about 0.1 eV, is highest (1.09) at the lower end of that range. Within 1.5 eV of the Fermi level it is lowest (0.006) at +0.10 eV."]}, "run_times": {"this_property": ["Our DFT code, r²SCAN+rVV10 single point with density of states (8 atoms, 7×7×7 k-mesh, 12×12×12 k-mesh for the density of states): 84 s on 16 vCPUs (AMD EPYC)."]}}